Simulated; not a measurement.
{"formula": "KLaSe2", "space_group": "R-3m", "property": "band gap", "method": {"name": "HSE06, without phonons or spin–orbit coupling, but for the values that name the coupling", "program": "dft", "known_error": "In our tests on 150 semiconductors to which it gave 1 to 4 eV, HSE06 missed the measured gap by 0.3 eV on average, and was up to about 1 eV too narrow in ionic ones."}, "notes": ["The change that spin–orbit coupling makes to the gap is from HSE06 made self-consistent with it.", "In our tests on 16 gaps under 4 eV, HSE06 with the coupling was 0.2 eV narrower than measured on average, and it can be 1 eV narrower in an ionic crystal.", "Coordinates of k are in the reciprocal axes of the conventional cell."], "structure": {"cell": {"a": 4.417, "c": 22.6}, "sites": [["K", "3a", 0, 0, 0], ["La", "3b", 0, 0, 0.5], ["Se", "6c", 0, 0, 0.2386]], "relaxed_in": "r²SCAN+rVV10", "starting_structure": "a calculated one, made by putting other elements into a structure from the Materials Project or the Crystallography Open Database and relaxing it with the learned potential PET-OMat"}, "values": {"band_gap_eV": 2.99, "gap_type": "indirect", "valence_top_at": "Γ", "conduction_bottom_at": "zone-boundary point k = (0, 0.5, 1)", "least_direct_gap_eV": 3.41, "least_direct_gap_at": "zone-boundary point k = (0, 0.5, 1)", "band_gap_with_spin_orbit_eV": 2.85, "least_direct_gap_with_spin_orbit_eV": 3.28}, "ground_state": {"method": "r²SCAN+rVV10", "program": "dft", "energy_above_hull_meV_per_atom": 0, "band_gap_eV": 2.58, "magnetic_order": "none"}, "run_times": {"this_property": ["HSE06 single point with band energies (4 atoms, 75 k-points, bands at 3 k-points): 12 s on 16 vCPUs (AMD EPYC).", "r²SCAN+SOC single point with band energies (4 atoms, 49 k-points, with a search for the band edges over many further k-points): 6 s on 16 vCPUs (AMD EPYC).", "HSE06+SOC single point with band energies (4 atoms, 75 k-points, bands at 1 k-point): 43 s on 16 vCPUs (AMD EPYC).", "r²SCAN single point, 2 runs (4 atoms): 4 s (75 k-points) and 5 s (338 k-points) on 4 vCPUs (AMD EPYC).", "r²SCAN single point with band energies, 2 runs (4 atoms, 75 k-points): 3 s (bands at 8 k-points) and 6 s (bands at 69 k-points) on 4 vCPUs (AMD EPYC).", "Together these used 17 vCPU-minutes."]}}